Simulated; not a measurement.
{"formula": "CaRhAsO6", "space_group": "P-31c", "property": "plasma frequency and Fermi velocity", "method": {"name": "r²SCAN", "program": "The DFT code and BoltzTraP2 26.3.1", "known_error": "In our tests on 28 metals, its plasma frequencies missed the measured ones by 13% in the median and were mostly too high, most of all in the magnets Fe and FeSn, at 1.7 and 2.6 times the measured."}, "notes": ["BoltzTraP2 interpolated the bands from 2134 irreducible k-points. The sums over the Fermi surface are at 300 K, without spin–orbit coupling. The plasma frequency is Drude's, unscreened. All electrons are taken to have one mean free path λ, which isn't calculated. Correlations that make electrons heavier are left out.", "These are the figures of the magnetic order that is given, and can change much with that order.", "The remaining notes are on the crystal's structure and ground state.", "Without a U, r²SCAN can turn an insulating oxide or halide with moments into a metal.", "r²SCAN can give a metal moments that are too large, or that the real one lacks, and can choose the wrong order."], "caution": "Some of these results are doubtful; see the notes after them.", "structure": {"cell": {"a": 5.003, "c": 10.056}, "sites": [["Ca", "2b", 0, 0, 0], ["Rh", "2c", "1/3", "2/3", 0.25], ["As", "2d", "2/3", "1/3", 0.25], ["O", "12i", 0.0171, 0.3784, 0.6472]], "relaxed_in": "r²SCAN", "starting_structure": "a calculated one from the Alexandria database"}, "values": {"plasma_frequency_eV": 0.46, "rms_fermi_velocity_1e5_m_per_s": 1.01, "resistivity_times_mean_free_path_1e-16_ohm_m2": 292, "lowest_plasma_frequency_eV": 0.15, "highest_plasma_frequency_eV": 0.56, "resistivity_times_mean_free_path_along_best_axis_1e-16_ohm_m2": 212, "resistivity_times_mean_free_path_along_worst_axis_1e-16_ohm_m2": null, "spin_polarisation_of_current_percent": -100}, "ground_state": {"method": "r²SCAN", "program": "dft", "energy_above_hull_meV_per_atom": 92, "magnetic_order": "ferromagnetic", "kind_of_order_is_decided_in_this_method": false}, "notes_on_the_results": {"notes": ["The plasma frequency is 0.56 eV in the ab plane and 0.15 along c, with a root mean square of 0.46.", "The resistivity times λ is 212 × 10⁻¹⁶ Ω m² in the ab plane and 1200 along c, with a harmonic mean of 292. A product of over 999 isn't given as a value, since it is only rough, and the k-mesh's noise can make it far too low.", "The mean plasma frequency is 0.00 eV for the majority spin and 0.46 eV for the minority spin, which add in squares. In these sums the two spins have 0.00 and 0.10 states per eV and atom. With one relaxation time, the current's spin polarisation is 100%, in favour of the minority spin.", "A plasma frequency under 0.2 eV may be mostly the k-mesh's noise.", "In this method it has few carriers, whose number rests on a slight overlap of the bands, so these figures are only rough.", "The remaining notes are on the crystal's structure and ground state.", "The magnetic order is undecided, since the lowest states are too close to rank with confidence.", "The Rh ions lie on a symmetry axis and, by a rough count from the net moment, may have their d level partly filled. Uniform strains that split it led to no clearly lower state, but no run started from a Jahn–Teller distortion that alternates from ion to ion. So r²SCAN could have missed a gap that needs such a distortion, or an order of the orbitals or charges.", "The ground state leaves out spin–orbit coupling, which is strong on Rh, and can change or remove the moments, and with them the order and any gap."]}, "run_times": {"this_property": ["r²SCAN single point with band energies, 13 runs (18 atoms, 500 k-points, spin-polarised): from 24 s (bands at 50 k-points) to 69 s (bands at 320 k-points) on 16 vCPUs (AMD EPYC), summing to 10 min.", "BoltzTraP2, band interpolation and Boltzmann transport, 5 runs (18 atoms, 6 bands): from 4 s (126 irreducible k-points) to 40 s (2,134 irreducible k-points) on 4 vCPUs (AMD EPYC), summing to 62 s.", "Together these used 2.7 vCPU-hours."]}}